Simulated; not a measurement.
{"material": "Mn₅Ge₃ on AlN(10-10)", "family": "contacts to nitride semiconductors", "design": {"semiconductor": "AlN", "face": "(10-10)", "contact": "Mn5Ge3"}, "method": "Our DFT code. The contact is strained by up to 7% to fit the semiconductor's face, in up to eight orientations. For each, the learned potential PET-MAD searches where the two crystals end and how their outer atoms lie. Cells are ranked by its interface energy plus its energy for straining 1 nm of the contact. The lowest four, of those within 0.4 J/m² of the lowest, are relaxed in r²SCAN with PAW at 480 eV. Each alternates semiconductor and contact, with no vacuum and two interfaces, which are searched separately. Unless the face is polar, its barrier is the mean of the two. The electrostatic potential in the semiconductor's middle places the bulk's HSE06 band edges against r²SCAN's Fermi level, and the result is the mean over the cells. A cell's k-mesh is shifted to leave out the zone's centre and its other high-symmetry points, so that r²SCAN's narrow gap holds the Fermi level back less. VASP supplied the edges' small steps from the k-mesh to the true extrema, and the valence edge's rise by spin–orbit coupling.", "check_against_measurements": {"summary": "This method failed its comparison with measurements on such contacts. Against published electron barriers of 13 contacts on GaN and AlN, it was 1.16 eV off (root mean square), though studies of n-type and p-type layers differ by more than that among themselves. Within one study, the difference between two contacts was 1.00 eV off, which is worse than the 0.42 eV of predicting none. AlGaN₂, BN, most compounds and interface energies are unchecked. That comparison came before the search was made to favour stoichiometric faces, and a rerun of most of its cases was still worse than predicting none. The calculated gaps of GaN and AlN are 3.15 and 5.61 eV, against a measured 3.43 (Liu et al., MRS Proceedings) and 6.02 (Physical Review B 82, 075208, 2010). So these values are this method's, and aren't known to be a real contact's.", "properties": {}}, "no_result": "1 of its 1 cells gave no result, as their electrons didn't reach self-consistency, their distances or energies were impossible, or their runs were lost.", "run_times": ["structure search with the learned potential PET-MAD (213 atoms): 636 s on 16 vCPUs (Intel Xeon)."]}